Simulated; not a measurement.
{"formula": "PbBi2S4", "space_group": "Pnma", "property": "relaxed structure and ground state", "method": {"name": "r²SCAN+D3", "program": "dft", "in_general": "The crystal is relaxed with density functional theory in a plane-wave PAW code, using r²SCAN+D3, with spin. That is r²SCAN, a meta-GGA functional, with the D3(BJ) correction for dispersion forces. DFT starts from a learned potential's guess (PET-MAD or PET-OMat) where that lies near the starting structure, and from the starting structure too where the guess goes far. A few collinear magnetic orders are tried wherever a moment survives, and the relaxation keeps the starting symmetry unless such an order lowers it. All this is at 0 K, for perfectly ordered crystals, without zero-point energy, spin–orbit coupling or a Hubbard U. D3 adds an attraction between pairs of atoms, whose strength goes by their elements and their numbers of neighbours. It is used with Becke–Johnson damping and without its three-body term. D4 has one, but its pair terms differ too, since they depend on charges and have other fitted numbers. In the binding between layers, chains or molecules, that difference outweighed the triples in about half of 38 crystals that we compared. For some elements the pairs' strength can change abruptly with the number of neighbours, which put steps of up to 75 meV per atom in the energies of their measured crystals as we scaled the cells. Such steps turned up with Cr, Mn, Fe, Co, Ni, Ge, Mo, Tc, Ru, Pd, In, Sn, W, Re, Tl and Pb, though seldom with some of them.", "caveats": ["Spin–orbit coupling, which is left out, may narrow or close this gap. In our tests on 266 insulators with bismuth, pooled over methods from PBE and r²SCAN to hybrids and G₀W₀, it took 0.45 eV off the gap in the median, and up to 1.7."]}, "notes": ["The dispersion term of r²SCAN+D3 can change abruptly with an atom's number of neighbours. As we scaled measured crystals' cells, this put steps of up to 6 meV per atom in the energies of some with Pb. We didn't check this crystal or its elements' references for such a step. One could make its cell and energy wrong."], "values": {"volume_Å3_per_atom": 25.03, "density_g_per_cm3": 7.14, "formation_energy_eV_per_atom": -0.521, "band_gap_eV": 1.24, "least_direct_gap_eV": 1.37, "magnetic_order": "none"}, "structure": {"cell": {"a": 11.876, "b": 4.054, "c": 14.559}, "sites": [["Pb", "4c", 0.2407, 0.25, 0.1539], ["Bi", "4c", 0.071, 0.25, 0.893], ["Bi", "4c", 0.0915, 0.25, 0.3964], ["S", "4c", 0.0133, 0.25, 0.2137], ["S", "4c", 0.0606, 0.25, 0.59], ["S", "4c", 0.2666, 0.25, 0.8013], ["S", "4c", 0.3457, 0.25, 0.5158]], "relaxed_in": "r²SCAN+D3", "starting_structure": "a measured one from the Crystallography Open Database", "before_relaxation": {"space_group": "Pnma", "cell": {"a": 11.802, "b": 4.076, "c": 14.569}, "sites": [["Pb", "4c", 0.2467, 0.25, 0.1526], ["Bi", "4c", 0.0681, 0.25, 0.8906], ["Bi", "4c", 0.1019, 0.25, 0.4053], ["S", "4c", 0.0174, 0.25, 0.2117], ["S", "4c", 0.0532, 0.25, 0.5931], ["S", "4c", 0.2587, 0.25, 0.7972], ["S", "4c", 0.3356, 0.25, 0.5161]]}}, "measured": ["Measured at an unlisted temperature: a = 11.802 Å, b = 4.076 Å and c = 14.569 Å (Olsen et al., Physics and Chemistry of Minerals, 2007; COD 9010916). The relaxed volume is the same. In the measured cell, the relaxed fractional coordinates put every atom within 0.18 Å of its measured place."], "notes_on_the_results": {"notes": ["Relaxed PbBi₂S₄: space group Pnma, 28 atoms in the primitive cell, 25.03 Å³ per atom, 7.14 g/cm³", "Neighbours: Pb has 7 S at 2.84 to 3.25 Å [1 more S at 3.77 Å]. Bi1 and Bi2 have 6 S at 2.68 to 2.99 Å [more S from 3.48 Å]. S1 has 3 Bi (2 at 2.74 and 1 at 2.82 Å) and 1 Pb at 2.84 Å. S2 has 3 Bi (2 at 2.72 and 1 at 2.84 Å) and 2 Pb at 3.25 Å. S3 has 3 Bi (1 at 2.68 and 2 at 2.98 Å) and 2 Pb at 2.95 Å. S4 has 3 Bi (2 at 2.88 and 1 at 2.99 Å) and 2 Pb at 3.03 Å. The shortest Pb–Bi distance is 3.95 Å.", "DFT ends in this structure both from the starting structure and from a learned potential's guess.", "Formation energy: −0.521 eV per atom, from fcc Pb (space group Fm-3m), rhombohedral Bi (space group R-3m) and orthorhombic S₈ (space group Fddd).", "Magnetism: no moments survive from a start with parallel spins.", "Band gap (r²SCAN+D3): 1.24 eV, indirect, from the zone-boundary point k = (0, 0.5, 0) to a point near k = (0.39, 0, 0). The least direct gap is 1.37 eV, at a point near k = (0.38, 0, 0). Spin–orbit coupling, which is left out, may narrow or close this gap. In our tests on 266 insulators with bismuth, pooled over methods from PBE and r²SCAN to hybrids and G₀W₀, it took 0.45 eV off the gap in the median, and up to 1.7. Here k is in the reciprocal axes of the conventional cell."]}, "run_times": {"this_calculation": ["The learned potential PET-MAD, first guess at the structure, which DFT may not use (28 atoms): 10 s on 4 vCPUs (AMD EPYC).", "r²SCAN+D3 single point, 2 runs (28 atoms, 12 k-points, spin-polarised): 83 to 86 s each on 4 vCPUs (Intel Xeon).", "r²SCAN+D3 single point (28 atoms, 56 k-points): 12 s on 16 vCPUs (AMD EPYC).", "r²SCAN+D3 relaxation, 3 runs (28 atoms, 12 k-points): from 13 s (5 steps) to 17 s (10 steps) on 16 vCPUs (AMD EPYC), summing to 45 s.", "r²SCAN+D3 single point with band energies, 2 runs (28 atoms, 12 k-points): 10 s (bands at 16 k-points) and 22 s (bands at 46 k-points) on 16 vCPUs.", "r²SCAN+D3 single point with band energies (28 atoms, 12 k-points, bands at 7 k-points): 20 s on 4 vCPUs (AMD EPYC).", "s-dftd3, D3 dispersion energies at several volumes (28 atoms): 1 s on 4 vCPUs (Intel Xeon).", "Together these used 37 vCPU-minutes."]}}